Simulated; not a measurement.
{"formula": "NiPt", "space_group": "Pmmm", "property": "orbital make-up of the electronic states", "method": {"name": "r²SCAN, with Löwdin's projections of the states", "program": "our DFT code", "known_error": "In our tests on 61 crystals, our DFT code and VASP agreed within 0.05 eV on a centre and 1 point on a share nine times in ten, but another choice of orbitals often changes a share by 10 to 60% of itself, and typically moves a centre by 0.1 eV, or by 0.3 for an early metal's d and 0.7 for a metal's p."}, "notes": ["Our DFT code projects the states on free atoms' orbitals, made orthogonal by Löwdin's method, and our own script averages over energy, so counts and shares are approximate.", "A shell's centre is the mean energy of the middle 80% of its filled states, over all its element's atoms, and its marks are the means around their 10% and 90% points. Its count includes its share of the bonds, so a formally empty shell has one too.", "Energies are from the Fermi level, and states are counted down to −12 eV. A shell may have gaps between its marks, so its centre is a mean and needn't be a level. Weight in a distant band can pull a mark far out, and the centre too.", "Densities of states are of both spins, and are converged to about 5%, except beside narrow peaks and in dips. Those at the Fermi level are averaged over about 0.1 eV, so beside a steep edge they take in its tail.", "The rest of the states lies in shells that aren't named, such as most elements' outer s, or in no orbital, as between the atoms. Most metals' empty p shells aren't projected on, so their neighbours' counts and shares take in part of that weight.", "These states are calculated without spin–orbit coupling, which would split Pt 5d.", "The remaining notes are on the crystal's structure and ground state.", "r²SCAN can give a metal moments that are too large, or that the real one lacks, and can choose the wrong order."], "caution": "The crystal's structure or ground state is in some doubt; see the notes after the results.", "values": {"filled_shells": {"Ni 3d": {"electrons_per_atom": 8.7, "centre_eV": -2.14, "lower_mark_eV": -4.3, "upper_mark_eV": -0.6}, "Pt 5d": {"electrons_per_atom": 9.0, "centre_eV": -3.74, "lower_mark_eV": -6.1, "upper_mark_eV": -0.9}}, "states_at_the_fermi_level_per_eV_per_atom": 1.09, "mean_states_per_eV_per_atom_in_ranges_from_the_fermi_level": {"−1.5 to 0 eV": 1.54, "−0.3 to 0 eV": 1.1, "0 to 0.3 eV": 1.07, "0 to 1.5 eV": 0.64}, "shares_at_the_fermi_level_percent": {"Ni 3d": 58, "Pt 5d": 34, "the rest": 8}, "states_at_the_fermi_level_per_eV_per_atom_of_its_element": {"Ni 3d": 1.27, "Pt 5d": 0.75}}, "structure": {"cell": {"a": 3.692, "b": 5.355, "c": 8.02}, "sites": [["Ni", "1a", 0, 0, 0], ["Ni", "1e", 0, 0.5, 0], ["Ni", "2p", 0.5, 0.2353, 0.5], ["Ni", "2q", 0, 0, 0.3435], ["Pt", "2r", 0, 0.5, 0.3399], ["Pt", "4v", 0.5, 0.2446, 0.1682]], "relaxed_in": "r²SCAN", "starting_structure": "a calculated one from the Alexandria database"}, "ground_state": {"method": "r²SCAN", "program": "our DFT code", "energy_above_hull_meV_per_atom": 63, "magnetic_order": "ferromagnetic"}, "notes_on_the_results": {"notes": ["Within 1.5 eV of the Fermi level the density of states, per eV and atom and averaged over about 0.1 eV, is highest (2.08) at −1.20 eV. Within 1.5 eV of the Fermi level it is lowest (0.27) at the upper end of that range.", "The remaining notes are on the crystal's structure and ground state.", "The crystal lies 63 meV per atom above another structure of this formula, one from the Materials Project in space group P4/mmm."]}, "run_times": {"this_property": ["Our DFT code, r²SCAN single point with density of states (12 atoms, 350 k-points, 1,728-point k-mesh for the density of states, spin-polarised): 3.0 min on 16 vCPUs (Intel Xeon)."]}}